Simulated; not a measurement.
{"formula": "K3GdF6", "space_group": "P2_1/c", "property": "relaxed structure and ground state", "method": {"name": "vdW-DF2", "program": "VASP 6.6.1", "in_general": "The crystal is relaxed with density functional theory in VASP, a plane-wave PAW code, using vdW-DF2, a nonlocal van der Waals functional, with spin. DFT starts from a learned potential's guess (PET-MAD or PET-OMat) where that lies near the starting structure, and from the starting structure too where the guess goes far. A few collinear magnetic orders are tried wherever a moment survives, and the relaxation keeps the starting symmetry unless such an order lowers it. All this is at 0 K, for perfectly ordered crystals, without zero-point energy, spin–orbit coupling or a Hubbard U. VASP gives the energies, forces and stresses, and our own optimiser moves the atoms and the cell, with the stress corrected for the finite cutoff."}, "caution": "Some of these results are doubtful; see the notes after them.", "structure": {"cell": {"a": 6.432, "b": 6.715, "c": 11.044, "beta": 124.06}, "sites": [["K", "2a", 0, 0, 0], ["K", "4e", 0.223, 0.0564, 0.7427], ["Gd", "2d", 0.5, 0, 0.5], ["F", "4e", 0.1614, 0.1792, 0.4464], ["F", "4e", 0.2493, 0.7262, 0.4212], ["F", "4e", 0.3983, 0.0662, 0.2716]], "relaxed_in": "vdW-DF2", "starting_structure": "a calculated one from the Materials Project", "before_relaxation": {"space_group": "P2_1/c", "cell": {"a": 6.321, "b": 6.611, "c": 10.834, "beta": 124}, "sites": [["K", "2a", 0, 0, 0], ["K", "4e", 0.2217, 0.0571, 0.7424], ["Gd", "2d", 0.5, 0, 0.5], ["F", "4e", 0.1635, 0.1791, 0.448], ["F", "4e", 0.2471, 0.7288, 0.4207], ["F", "4e", 0.3966, 0.0674, 0.2717]]}}, "values": {"volume_Å3_per_atom": 19.76, "density_g_per_cm3": 3.27, "formation_energy_eV_per_atom": -3.595, "band_gap_eV": 4.46, "least_direct_gap_eV": 5.0, "magnetic_order": "ferromagnetic", "net_spin_moment_μB_per_formula_unit": 7.0, "largest_atomic_spin_moment_μB": 6.8}, "notes_on_the_results": {"notes": ["Relaxed K₃GdF₆: space group P2_1/c, 20 atoms in the primitive cell, 19.76 Å³ per atom, 3.27 g/cm³", "Neighbours: K1 has 6 F (2 at 2.60, 2 at 2.67 and 2 at 2.68 Å) [KF₆ octahedron, angles 82 to 98°]. K2 has 7 F at 2.66 to 3.18 Å [1 more F at 3.53 Å]. Gd has 6 F (2 at 2.26 and 4 at 2.27 Å) [GdF₆ octahedron]. F1 has 1 Gd at 2.26 Å and 4 K (2 at 2.60 to 2.68 and 2 at 3.06 to 3.18 Å). F2 has 1 Gd at 2.27 Å and 3 K (1 at 2.67, 1 at 2.68 and 1 at 2.91 Å). F3 has 1 Gd at 2.27 Å and 3 K (1 at 2.66, 1 at 2.67 and 1 at 2.72 Å). The shortest K–K distance is 3.72 Å and K–Gd 3.80 Å.", "Formation energy: −3.595 eV per atom, from bcc K (space group Im-3m), hcp Gd (space group P6_3/mmc, antiferromagnetic in vdW-DF2, unlike the real metal) and F₂ molecules.", "Magnetism: undecided, since the lowest states are too close to rank with confidence. One has opposed spins and no net moment, and the results here are for another, which is ferromagnetic, with a net moment of 7.00 μB per formula unit (μ₀M = 0.413 T). The moments within atomic spheres, whose radii are about 0.4 of each atom's shortest bond and so grow with it, are Gd 6.80 μB.", "No state is clearly lower than this one, of those found from eight collinear starts. On the structure relaxed from parallel spins, rougher runs with fewer k-points give the states these energies in meV per Gd, by the share of Gd–Gd pairs that are opposed: all at 6.43 Å, all at 6.46 Å and none at 6.71 Å, −2.7; all at 6.43 Å, none at 6.46 Å and none at 6.71 Å, −2.7; none at 6.43 Å, half at 6.46 Å and all at 6.71 Å, −0.2; none at 6.43 Å, half at 6.46 Å and none at 6.71 Å, −0.2; parallel, 0. With the full k-points, and relaxed only where that promised a gain, the best other state lies 0.2 meV per Gd lower. That is within these runs' error, and here parallel spins are shown. The list leaves out further states, from 0.0 up.", "Band gap (vdW-DF2): 4.46 eV, from the top of the valence bands at Γ in the majority spin to the bottom of the conduction bands at the zone-boundary point k = (0.5, 0, 0) in the other. The least direct gap within one spin is 5.00 eV, at the zone-boundary point k = (0.5, 0, 0). Here k is in the reciprocal axes of the conventional cell."]}, "run_times": {"this_calculation": ["VASP, vdW-DF2 single point, 17 runs (spin-polarised): from 70 s (20 atoms, 12 k-points, light settings) to 43 min (40 atoms, 32 k-points) on 32 vCPUs, summing to 2.2 h.", "The learned potential PET-OMat, finite-difference Hessian to precondition DFT's relaxation (20 atoms): 11 s on 4 vCPUs (AMD EPYC).", "VASP, vdW-DF2 relaxation (20 atoms, 12 k-points, spin-polarised, 4 steps): 9.8 min on 32 vCPUs (AMD EPYC).", "VASP, vdW-DF2 single point with band energies (20 atoms, 64 k-points, bands at 121 k-points, spin-polarised): 37 min on 32 vCPUs (AMD EPYC).", "Together these used 94 vCPU-hours."]}}